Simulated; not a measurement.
{"formula": "K2PtC2", "space_group": "P-3m1", "property": "Seebeck coefficient against doping and temperature", "of": {"carriers": "holes"}, "method": {"name": "Boltzmann equation at a constant relaxation time, on r²SCAN's bands with spin–orbit coupling", "program": "The DFT code and BoltzTraP2 26.3.1", "known_error": "In our tests on 18 doped crystals with gaps under 1 eV in r²SCAN, it missed 76 measured coefficients by 24 μV/K in the median, and nine in ten by under 100."}, "notes": ["BoltzTraP2 interpolated the bands from 496 k-points that symmetry leaves distinct, and misses further points near the edges by about 1 meV.", "Each mass is that of one parabolic band with as many holes and the same conductivity or Seebeck coefficient. Those are of the holes alone, and count the undoped crystal's own among them.", "While one sign of carrier conducts, the coefficient depends on how the relaxation time changes with energy, and not on its length. The second set of values has scattering in proportion to the density of states, which in doped crystals missed measurements by more, nearly always falling short, and sometimes had the wrong sign.", "The highest power factor is sought among the dopings of 10¹⁷ to 10²¹ per cm³ that give the coefficient the carriers' own sign, and leave the Fermi level within 0.5 eV of the gap.", "Doping only moves the Fermi level in the static crystal's bands, which is crude at 10²¹ per cm³. Phonon drag and polarons are left out, and whether the crystal can be so doped or so heated isn't calculated.", "The remaining notes are on the crystal's structure and ground state.", "In an intermetallic compound, boride, carbide or silicide of a transition metal, the gap in r²SCAN can be too wide as well as too narrow.", "With spin–orbit coupling a gap in r²SCAN is usually too narrow, so it needn't be nearer the real one than the gap without."], "caution": "Some of these results are doubtful; see the notes after them.", "structure": {"cell": {"a": 5.131, "c": 5.202}, "sites": [["K", "2d", "1/3", "2/3", 0.2784], ["Pt", "1a", 0, 0, 0], ["C", "2c", 0, 0, 0.3783]], "relaxed_in": "r²SCAN", "starting_structure": "a calculated one from the Materials Project"}, "values": {"net_doping_per_cm3": [1e+18, 1e+19, 1e+20, 1e+21], "seebeck_coefficient_microvolt_per_K": {"300 K": [687, 489, 290, 85], "600 K": [700, 526, 327, 119], "900 K": [70, 473, 347, 143]}, "seebeck_coefficient_with_scattering_by_density_of_states_microvolt_per_K": {"300 K": [687, 490, 298, 116], "600 K": [605, 552, 355, 147], "900 K": [-274, 316, 367, 160]}, "seebeck_coefficient_by_axis_microvolt_per_K": {"a": {"300 K": [618, 419, 220, 13], "600 K": [-215, 441, 260, 53], "900 K": [-555, -525, 211, 79]}, "c": {"300 K": [687, 489, 291, 85], "600 K": [706, 527, 328, 119], "900 K": [148, 488, 348, 143]}}, "conductivity_over_relaxation_time_1e18_per_ohm_m_s": {"300 K": [0.061, 0.61, 6.1, 60], "600 K": [0.061, 0.59, 5.9, 57], "900 K": [0.29, 0.63, 5.6, 54]}, "conductivity_over_relaxation_time_by_axis_1e18_per_ohm_m_s": {"a": {"300 K": [0.00048, 0.0048, 0.044, 0.2], "600 K": [0.00058, 0.0027, 0.025, 0.15], "900 K": [0.048, 0.014, 0.019, 0.12]}, "c": {"300 K": [0.18, 1.8, 18, 180], "600 K": [0.18, 1.8, 18, 170], "900 K": [0.78, 1.8, 17, 160]}}, "undoped_seebeck_coefficient_microvolt_per_K": {"600 K": -97, "900 K": -52}, "undoped_seebeck_coefficient_with_scattering_by_density_of_states_microvolt_per_K": {"600 K": -555, "900 K": -332}, "undoped_seebeck_coefficient_by_axis_microvolt_per_K": {"a": {"600 K": -749, "900 K": -540}, "c": {"600 K": 13, "900 K": 25}}, "undoped_conductivity_over_relaxation_time_1e18_per_ohm_m_s": {"600 K": 0.015, "900 K": 0.3}, "undoped_conductivity_over_relaxation_time_by_axis_1e18_per_ohm_m_s": {"a": {"600 K": 0.0032, "900 K": 0.061}, "c": {"600 K": 0.038, "900 K": 0.76}}, "undoped_carriers_of_each_sign_per_cm3": {"600 K": 9.8e+16, "900 K": 2.1e+18}, "fermi_level_below_the_valence_band_top_eV": {"300 K": [-0.14, -0.08, -0.02, 0.07], "600 K": [-0.33, -0.21, -0.09, 0.07], "900 K": [-0.45, -0.35, -0.17, 0.05]}, "conductivity_mass_in_electron_masses": {"300 K": [0.46, 0.46, 0.46, 0.47], "600 K": [0.48, 0.48, 0.48, 0.5], "900 K": [0.5, 0.5, 0.5, 0.52]}, "seebeck_mass_in_electron_masses": {"300 K": [4.5, 4.5, 4.4, 3.0], "600 K": [3.0, 3.0, 2.9, 2.2], "900 K": [2.4, 2.4, 2.3, 1.9]}, "highest_power_factor_over_relaxation_time_1e10_W_per_m_K2_s": {"300 K": 70, "600 K": 99, "900 K": 120}, "doping_at_that_power_factor_per_cm3": {"300 K": 4e+20, "600 K": 5e+20, "900 K": 6e+20}, "seebeck_coefficient_at_that_power_factor_microvolt_per_K": {"300 K": 177, "600 K": 187, "900 K": 188}, "gap_of_these_bands_eV": 0.79}, "ground_state": {"method": "r²SCAN", "program": "dft", "energy_above_hull_meV_per_atom": 0, "magnetic_order": "none"}, "notes_on_the_results": {"notes": ["The undoped crystal's own electrons and holes change the coefficient by 10 μV/K or more up to 10¹⁸ per cm³ at 600 K and up to 10¹⁹ at 900 K, and the second set's often at heavier doping and lower temperature too. Those values hang on the gap, and on giving electrons and holes the same relaxation time. r²SCAN usually makes a gap too narrow. HSE06 gives these bands a gap of 1.32 eV.", "The bands have a gap of 0.79 eV, against a gap of 1.08 eV without spin–orbit coupling.", "Within 0.3 eV of their top, the valence bands have maxima at A (one valley). Valleys with a barrier of under 15 meV between them count as one.", "The undoped values hang on the gap, and the coefficient above all on the assumption that electrons and holes have the same relaxation time. At 600 K they hold only for a perfect crystal, since a real one's defects can outnumber so few carriers. At 300 K the gap is too wide for the sums to give them.", "The values without an axis are for grains of all orientations side by side. It can conduct under 5% as well in the plane of a and b as it does at best, so the coefficient there is of little use, and a few carriers of the other sign can set it."]}, "run_times": {"this_property": ["r²SCAN+SOC single point with band energies, 4 runs (5 atoms, 5×5×5 k-mesh): from 7 s (bands at 55 k-points) to 19 s (bands at 157 k-points) on 16 vCPUs (Intel Xeon), summing to 46 s.", "BoltzTraP2, band interpolation and Boltzmann transport (5 atoms, 4 bands, 496 irreducible k-points): 30 s on 4 vCPUs (AMD EPYC).", "BoltzTraP2, band interpolation and search for valleys (5 atoms, 4 bands, 496 irreducible k-points): 27 s on 4 vCPUs (AMD EPYC).", "Together these used 16 vCPU-minutes."]}}